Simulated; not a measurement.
{"material": "amorphous Hf₀.₇Al₀.₃O₁.₅₉N₀.₁₈ on SiGe", "family": "amorphous insulators on silicon, germanium and other cubic channels", "design": {"channel": "SiGe", "host": "Hf", "guest": "Al", "share": 0.3, "nitrogen": 0.1}, "what": "one periodic stack of amorphous Hf₀.₇Al₀.₃O₁.₅₉N₀.₁₈ and SiGe(001), with two interfaces", "formula": "Al13Hf31Ge44N9O84Si44", "method": "A stack is periodic, with two abrupt interfaces on SiGe(001), and has no native oxide, interlayer, hydrogen or fixed charge. The insulator has just enough extra anions to take the electrons of the faces' cut bonds. The channel is an unstrained, ordered cell of eight atoms, and not a random alloy. The insulator was melted and quenched between the faces by the learned potential PET-MAD, with every mass set to 25 u, under restraints that keep the channel whole, its back bonds free of anions, the anions apart and the film unpolarised. Then r²SCAN relaxed it for up to about eight steps at one k-point, with the channel's inner planes held, and lined up the two sides by the potentials at their atoms. The insulator's edges are medians over 6 cells of the glass alone, which PET-MAD quenched and r²SCAN relaxed. They are from PBE0 with 1/ε∞ of exact exchange, in one snapshot of PET-MAD's zero-point and 300 K vibrations. The channel's edges are HSE06's at r²SCAN's lattice, with the valence edge raised as spin–orbit coupling raises r²SCAN's. The code is our DFT code, but for the channel's lattice and spin–orbit shift and the glass's ε∞, which are VASP's.", "check_against_measurements": {"summary": "This method failed its check, against internal photoemission from one group on 12 channels and photoemission from seven groups on silicon. Between channels, a change in the insulator's conduction edge over the channel's valence edge was 0.68 eV off (root mean square), where 0.5 was allowed and predicting no change gives 0.70. A change of insulator was 0.69 eV off for electrons, against 0.64, and 0.87 for holes, against 0.92. Without silica, both were about twice as far off as predicting no change. Against internal photoemission, the conduction edges of insulators other than silica lay 0.5 eV too low on silicon, on average, and 0.5 eV too high on germanium. Barriers for holes were 0.7 eV too high on average, and Al₂O₃'s and HfO₂'s on silicon 0.9 to 2.3 eV too high. Nine of the alloy channels weren't compared, SiGe among them. The channel's gap, which the barrier for electrons subtracts, is unchecked, as are the density, the permittivity and the bonds.", "properties": {}}, "caveats": ["The potential feels no long-range field, and it sets where the ions near the interface end up, and so the interface's dipole. Melting eight pairs again in r²SCAN moved their mean barriers by up to 0.7 eV, and the standard errors leave that out.", "A stack has a gap if r²SCAN gives it over 0.3 eV at its one k-point. The others are averaged in, and the mean is unsound if they are the majority.", "By our own rule, a cell is partly crystallised if its cations' strongest Bragg peak is over half a perfect crystal's. Glassy ones have 0.15 to 0.4 of it, and some lie between.", "The hybrid's gaps of these glasses can miss those of real films by about 2 eV either way. Silica's is 9.9 eV against a measured 8.9 (Afanas'ev and Stesmans, 2000)."], "this_stack": {"electron_barrier_ev": 1.497, "hole_barrier_ev": 3.077, "r2scan_gap_at_one_k_point_ev": 1.159}, "mean_of_all_stacks": {"electron_barrier_ev": 1.934, "hole_barrier_ev": 2.651, "percent_with_a_gap": 100.0}, "partly_crystallised": false, "strongest_bragg_peak_of_the_cations": 0.275, "mean_atom_of_the_channel_faces": {"bonds_to_insulator_anions": 2.062, "bonds_to_insulator_cations": 0.062, "bonds_along_the_face": 0.0, "share_with_under_four_bonds": 0.0}, "largest_force_left_ev_angstrom": 0.064, "quench_ps": 13.8, "structure_from_learned_potential": {"lattice_angstrom": [[11.106, 0.0, 0.0], [0.0, 11.106, 0.0], [0.0, 0.0, 30.746]], "sites_fractional": [["Si", 0.99, 0.9952, 0.4519], ["Ge", 0.2059, 0.2283, 0.4568], ["Si", 0.0157, 0.5103, 0.4511], ["Ge", 0.2364, 0.7129, 0.4562], ["Si", 0.5325, 0.0042, 0.4591], ["Ge", 0.739, 0.2164, 0.4504], ["Si", 0.5331, 0.5271, 0.4506], ["Ge", 0.7443, 0.7353, 0.4506], ["Si", 0.1142, 0.3704, 0.4057], ["Ge", 0.3787, 0.1166, 0.4169], ["Si", 0.1186, 0.8637, 0.4126], ["Ge", 0.3858, 0.6228, 0.4057], ["Si", 0.6247, 0.3716, 0.4099], ["Ge", 0.8743, 0.11, 0.4019], ["Si", 0.6213, 0.8746, 0.4071], ["Ge", 0.8839, 0.6204, 0.4056], ["Si", 0.998, 0.2453, 0.3605], ["Ge", 0.2457, 0.9974, 0.3667], ["Si", 0.0037, 0.7496, 0.3619], ["Ge", 0.2473, 0.4971, 0.3624], ["Si", 0.4974, 0.2468, 0.3656], ["Ge", 0.7412, 0.9933, 0.3592], ["Si", 0.5023, 0.7514, 0.361], ["Ge", 0.7468, 0.4968, 0.3625], ["Si", 0.1223, 0.125, 0.3161], ["Ge", 0.3778, 0.375, 0.3161], ["Si", 0.1223, 0.625, 0.3161], ["Ge", 0.3778, 0.875, 0.3161], ["Si", 0.6223, 0.125, 0.3161], ["Ge", 0.8778, 0.375, 0.3161], ["Si", 0.6223, 0.625, 0.3161], ["Ge", 0.8778, 0.875, 0.3161], ["Si", 0.0027, 0.0, 0.2709], ["Ge", 0.2472, 0.25, 0.2709], ["Si", 0.0027, 0.5, 0.2709], ["Ge", 0.2472, 0.75, 0.2709], ["Si", 0.5027, 0.0, 0.2709], ["Ge", 0.7472, 0.25, 0.2709], ["Si", 0.5027, 0.5, 0.2709], ["Ge", 0.7472, 0.75, 0.2709], ["Si", 0.1223, 0.375, 0.2258], ["Ge", 0.3778, 0.125, 0.2258], ["Si", 0.1223, 0.875, 0.2258], ["Ge", 0.3778, 0.625, 0.2258], ["Si", 0.6223, 0.375, 0.2258], ["Ge", 0.8778, 0.125, 0.2258], ["Si", 0.6223, 0.875, 0.2258], ["Ge", 0.8778, 0.625, 0.2258], ["Si", 0.0027, 0.25, 0.1806], ["Ge", 0.2472, 0.0, 0.1806], ["Si", 0.0027, 0.75, 0.1806], ["Ge", 0.2472, 0.5, 0.1806], ["Si", 0.5027, 0.25, 0.1806], ["Ge", 0.7472, 0.0, 0.1806], ["Si", 0.5027, 0.75, 0.1806], ["Ge", 0.7472, 0.5, 0.1806], ["Si", 0.1223, 0.125, 0.1355], ["Ge", 0.3778, 0.375, 0.1355], ["Si", 0.1223, 0.625, 0.1355], ["Ge", 0.3778, 0.875, 0.1355], ["Si", 0.6223, 0.125, 0.1355], ["Ge", 0.8778, 0.375, 0.1355], ["Si", 0.6223, 0.625, 0.1355], ["Ge", 0.8778, 0.875, 0.1355], ["Si", 0.9995, 0.0074, 0.0906], ["Ge", 0.2419, 0.2562, 0.0878], ["Si", 0.0025, 0.5023, 0.091], ["Ge", 0.2612, 0.7411, 0.09], ["Si", 0.5086, 0.9921, 0.0896], ["Ge", 0.7497, 0.2497, 0.0891], ["Si", 0.5044, 0.5008, 0.0867], ["Ge", 0.745, 0.7553, 0.0893], ["Si", 0.1081, 0.3858, 0.0405], ["Ge", 0.3858, 0.1246, 0.0495], ["Si", 0.1267, 0.8729, 0.0543], ["Ge", 0.3995, 0.6341, 0.0363], ["Si", 0.625, 0.3718, 0.0414], ["Ge", 0.9004, 0.1539, 0.0425], ["Si", 0.627, 0.8718, 0.0376], ["Ge", 0.8897, 0.64, 0.0482], ["Si", 0.9651, 0.3248, 0.9791], ["Ge", 0.2481, 0.9936, 0.0091], ["Si", 0.0337, 0.7475, 0.0048], ["Ge", 0.2334, 0.5298, 0.998], ["Si", 0.521, 0.219, 0.9998], ["Ge", 0.7643, 0.0211, 0.0026], ["Si", 0.5521, 0.7291, 0.9814], ["Ge", 0.7571, 0.5203, 0.0044], ["N", 0.373, 0.7028, 0.7909], ["O", 0.6354, 0.623, 0.4699], ["Al", 0.9767, 0.2409, 0.8977], ["O", 0.6131, 0.3126, 0.6614], ["Hf", 0.9936, 0.0309, 0.6264], ["Al", 0.1784, 0.5959, 0.7125], ["O", 0.289, 0.7116, 0.7007], ["O", 0.9617, 0.3424, 0.7012], ["O", 0.7912, 0.7657, 0.5065], ["O", 0.2921, 0.7078, 0.5118], ["Al", 0.389, 0.5801, 0.53], ["Hf", 0.7706, 0.6615, 0.7972], ["Hf", 0.007, 0.18, 0.525], ["O", 0.1715, 0.8777, 0.7528], ["O", 0.198, 0.534, 0.8522], ["Hf", 0.9057, 0.5329, 0.8981], ["O", 0.0233, 0.6562, 0.9041], ["Hf", 0.3275, 0.9078, 0.7902], ["Hf", 0.6047, 0.4269, 0.8658], ["Hf", 0.4644, 0.401, 0.6759], ["N", 0.4409, 0.9, 0.7379], ["Hf", 0.5228, 0.1791, 0.7723], ["O", 0.4151, 0.2529, 0.966], ["Al", 0.5036, 0.6693, 0.6195], ["Hf", 0.2423, 0.1607, 0.8447], ["Hf", 0.0327, 0.8973, 0.8117], ["O", 0.8888, 0.4606, 0.9661], ["Hf", 0.7025, 0.6535, 0.5543], ["N", 0.2924, 0.3014, 0.882], ["O", 0.6014, 0.0239, 0.6365], ["O", 0.7385, 0.4855, 0.5464], ["O", 0.0611, 0.8183, 0.533], ["O", 0.0553, 0.0686, 0.5681], ["Hf", 0.8156, 0.1508, 0.7999], ["O", 0.1267, 0.5975, 0.4628], ["O", 0.4904, 0.9199, 0.4983], ["O", 0.1521, 0.0644, 0.968], ["O", 0.6303, 0.1087, 0.4711], ["Hf", 0.4595, 0.9732, 0.6774], ["O", 0.2695, 0.4799, 0.9455], ["O", 0.5329, 0.1164, 0.711], ["O", 0.3511, 0.9082, 0.9774], ["O", 0.9361, 0.3081, 0.5676], ["Hf", 0.4842, 0.6926, 0.8458], ["O", 0.4508, 0.8894, 0.8449], ["O", 0.9077, 0.5627, 0.828], ["Hf", 0.2568, 0.3563, 0.7477], ["Hf", 0.9566, 0.3264, 0.6388], ["Al", 0.2369, 0.1822, 0.6633], ["O", 0.2567, 0.4685, 0.6921], ["O", 0.8762, 0.2464, 0.9438], ["O", 0.0893, 0.1344, 0.8876], ["O", 0.7168, 0.7389, 0.7371], ["Hf", 0.2564, 0.2168, 0.9379], ["Al", 0.908, 0.849, 0.5397], ["O", 0.1326, 0.654, 0.9855], ["Hf", 0.7197, 0.1441, 0.9157], ["O", 0.3239, 0.7206, 0.884], ["Hf", 0.2497, 0.4737, 0.6149], ["O", 0.8473, 0.174, 0.8645], ["O", 0.295, 0.4795, 0.5563], ["O", 0.7296, 0.5332, 0.8891], ["Al", 0.4897, 0.8409, 0.5483], ["O", 0.6657, 0.6663, 0.6247], ["O", 0.2198, 0.2135, 0.7177], ["O", 0.158, 0.2681, 0.5104], ["O", 0.7507, 0.972, 0.6916], ["O", 0.8615, 0.9351, 0.5934], ["Hf", 0.6925, 0.1533, 0.675], ["O", 0.8448, 0.7571, 0.6674], ["O", 0.635, 0.1338, 0.9795], ["O", 0.4506, 0.4863, 0.4902], ["N", 0.5517, 0.558, 0.706], ["O", 0.8286, 0.2511, 0.498], ["O", 0.0684, 0.6898, 0.6868], ["O", 0.9183, 0.9821, 0.4983], ["O", 0.0827, 0.1086, 0.4638], ["O", 0.1721, 0.6519, 0.606], ["Al", 0.6083, 0.9404, 0.8402], ["N", 0.4446, 0.3431, 0.7436], ["O", 0.1165, 0.8849, 0.6228], ["Hf", 0.2001, 0.799, 0.5702], ["O", 0.3286, 0.3018, 0.6402], ["O", 0.9768, 0.837, 0.9693], ["O", 0.381, 0.1067, 0.7999], ["N", 0.6012, 0.5689, 0.8107], ["O", 0.1374, 0.7514, 0.8285], ["O", 0.0681, 0.4632, 0.623], ["O", 0.8323, 0.0145, 0.9487], ["Al", 0.3016, 0.4631, 0.8904], ["O", 0.9117, 0.7815, 0.7798], ["Hf", 0.023, 0.9644, 0.9268], ["O", 0.3224, 0.0683, 0.9], ["Hf", 0.1673, 0.8599, 0.6882], ["O", 0.0045, 0.9466, 0.6904], ["O", 0.4191, 0.539, 0.6326], ["O", 0.6175, 0.311, 0.8091], ["Hf", 0.3568, 0.8904, 0.9142], ["N", 0.5058, 0.6704, 0.5582], ["O", 0.0901, 0.1923, 0.6404], ["Al", 0.8539, 0.3562, 0.7401], ["O", 0.878, 0.7045, 0.5795], ["O", 0.36, 0.877, 0.5776], ["O", 0.4505, 0.5178, 0.8759], ["O", 0.6251, 0.2908, 0.9044], ["O", 0.2864, 0.021, 0.6675], ["O", 0.8574, 0.5135, 0.6494], ["O", 0.1693, 0.2966, 0.8031], ["Hf", 0.863, 0.8675, 0.723], ["Hf", 0.046, 0.4356, 0.8139], ["Hf", 0.9799, 0.6359, 0.6292], ["Hf", 0.7338, 0.6056, 0.6886], ["O", 0.9457, 0.4639, 0.4928], ["O", 0.917, 0.3126, 0.7908], ["O", 0.9611, 0.9187, 0.8686], ["O", 0.9103, 0.0161, 0.7772], ["O", 0.5115, 0.7791, 0.9339], ["O", 0.9914, 0.3864, 0.8755], ["O", 0.4966, 0.7942, 0.6594], ["O", 0.1861, 0.9945, 0.8223], ["O", 0.6578, 0.7888, 0.8309], ["O", 0.6385, 0.8553, 0.5713], ["Hf", 0.7177, 0.8725, 0.6276], ["O", 0.1716, 0.8627, 0.9124], ["O", 0.6575, 0.6249, 0.9759], ["O", 0.7488, 0.2257, 0.7382], ["O", 0.6509, 0.0579, 0.8008], ["N", 0.1518, 0.5307, 0.7664], ["O", 0.8521, 0.1643, 0.6419], ["O", 0.633, 0.0163, 0.8876], ["Al", 0.1589, 0.7176, 0.8859], ["Hf", 0.601, 0.4544, 0.7623], ["Al", 0.8496, 0.3902, 0.5286], ["O", 0.0844, 0.302, 0.9484], ["Hf", 0.4528, 0.718, 0.7267], ["Al", 0.2253, 0.6326, 0.8062], ["N", 0.775, 0.5006, 0.7446]]}, "structure_after_r2scan": {"lattice_angstrom": [[11.106, 0.0, 0.0], [0.0, 11.106, 0.0], [0.0, 0.0, 30.746]], "sites_fractional": [["Si", 0.99, 0.9969, 0.4508], ["Ge", 0.2039, 0.2292, 0.4561], ["Si", 0.0141, 0.51, 0.4511], ["Ge", 0.2324, 0.712, 0.4548], ["Si", 0.5286, 0.0057, 0.4582], ["Ge", 0.7357, 0.2149, 0.4498], ["Si", 0.5319, 0.5264, 0.4506], ["Ge", 0.7397, 0.7366, 0.4493], ["Si", 0.1123, 0.369, 0.4059], ["Ge", 0.3761, 0.1186, 0.4171], ["Si", 0.1171, 0.8623, 0.4123], ["Ge", 0.3851, 0.6235, 0.4055], ["Si", 0.6246, 0.371, 0.4102], ["Ge", 0.8722, 0.111, 0.4016], ["Si", 0.6185, 0.8755, 0.4067], ["Ge", 0.8818, 0.6218, 0.406], ["Si", 0.9974, 0.2451, 0.36], ["Ge", 0.2448, 0.9973, 0.3664], ["Si", 0.002, 0.7489, 0.3614], ["Ge", 0.2464, 0.496, 0.3623], ["Si", 0.4965, 0.2472, 0.3653], ["Ge", 0.7403, 0.9922, 0.3586], ["Si", 0.501, 0.7513, 0.3604], ["Ge", 0.7462, 0.4964, 0.3623], ["Si", 0.1223, 0.125, 0.3161], ["Ge", 0.3778, 0.375, 0.3161], ["Si", 0.1223, 0.625, 0.3161], ["Ge", 0.3778, 0.875, 0.3161], ["Si", 0.6223, 0.125, 0.3161], ["Ge", 0.8778, 0.375, 0.3161], ["Si", 0.6223, 0.625, 0.3161], ["Ge", 0.8778, 0.875, 0.3161], ["Si", 0.0027, 0.0, 0.2709], ["Ge", 0.2472, 0.25, 0.2709], ["Si", 0.0027, 0.5, 0.2709], ["Ge", 0.2472, 0.75, 0.2709], ["Si", 0.5027, 0.0, 0.2709], ["Ge", 0.7472, 0.25, 0.2709], ["Si", 0.5027, 0.5, 0.2709], ["Ge", 0.7472, 0.75, 0.2709], ["Si", 0.1223, 0.375, 0.2258], ["Ge", 0.3778, 0.125, 0.2258], ["Si", 0.1223, 0.875, 0.2258], ["Ge", 0.3778, 0.625, 0.2258], ["Si", 0.6223, 0.375, 0.2258], ["Ge", 0.8778, 0.125, 0.2258], ["Si", 0.6223, 0.875, 0.2258], ["Ge", 0.8778, 0.625, 0.2258], ["Si", 0.0027, 0.25, 0.1806], ["Ge", 0.2472, 0.0, 0.1806], ["Si", 0.0027, 0.75, 0.1806], ["Ge", 0.2472, 0.5, 0.1806], ["Si", 0.5027, 0.25, 0.1806], ["Ge", 0.7472, 0.0, 0.1806], ["Si", 0.5027, 0.75, 0.1806], ["Ge", 0.7472, 0.5, 0.1806], ["Si", 0.1223, 0.125, 0.1355], ["Ge", 0.3778, 0.375, 0.1355], ["Si", 0.1223, 0.625, 0.1355], ["Ge", 0.3778, 0.875, 0.1355], ["Si", 0.6223, 0.125, 0.1355], ["Ge", 0.8778, 0.375, 0.1355], ["Si", 0.6223, 0.625, 0.1355], ["Ge", 0.8778, 0.875, 0.1355], ["Si", 0.9974, 0.0093, 0.0909], ["Ge", 0.2399, 0.2563, 0.0876], ["Si", 0.0023, 0.5022, 0.0911], ["Ge", 0.2602, 0.7419, 0.0902], ["Si", 0.5057, 0.9925, 0.0895], ["Ge", 0.7489, 0.2492, 0.0891], ["Si", 0.5024, 0.5012, 0.0868], ["Ge", 0.744, 0.7553, 0.0895], ["Si", 0.1067, 0.3862, 0.0392], ["Ge", 0.3802, 0.1225, 0.0487], ["Si", 0.1229, 0.873, 0.055], ["Ge", 0.3955, 0.6328, 0.0359], ["Si", 0.6209, 0.3687, 0.0416], ["Ge", 0.8957, 0.1514, 0.0408], ["Si", 0.624, 0.8707, 0.0375], ["Ge", 0.8867, 0.6378, 0.0482], ["Si", 0.9641, 0.3175, 0.9798], ["Ge", 0.2435, 0.9893, 0.0087], ["Si", 0.0308, 0.7463, 0.0057], ["Ge", 0.2306, 0.5289, 0.9977], ["Si", 0.5166, 0.2173, 0.9996], ["Ge", 0.7582, 0.0195, 0.0031], ["Si", 0.5481, 0.7271, 0.9837], ["Ge", 0.7534, 0.5164, 0.0057], ["N", 0.3649, 0.699, 0.7892], ["O", 0.6334, 0.6234, 0.4716], ["Al", 0.9738, 0.2365, 0.8978], ["O", 0.605, 0.308, 0.6609], ["Hf", 0.9875, 0.0314, 0.625], ["Al", 0.1644, 0.5904, 0.711], ["O", 0.2755, 0.7046, 0.6996], ["O", 0.9552, 0.3414, 0.7], ["O", 0.787, 0.7697, 0.505], ["O", 0.2872, 0.7114, 0.5109], ["Al", 0.381, 0.5806, 0.5281], ["Hf", 0.7654, 0.6556, 0.7951], ["Hf", 0.0033, 0.1798, 0.5235], ["O", 0.1606, 0.8722, 0.7517], ["O", 0.1925, 0.5309, 0.8516], ["Hf", 0.8989, 0.5264, 0.8986], ["O", 0.0174, 0.6489, 0.9034], ["Hf", 0.3182, 0.9007, 0.7893], ["Hf", 0.5976, 0.4199, 0.8651], ["Hf", 0.4565, 0.3966, 0.6741], ["N", 0.4251, 0.8952, 0.735], ["Hf", 0.514, 0.1729, 0.7707], ["O", 0.4118, 0.2512, 0.9651], ["Al", 0.4958, 0.6671, 0.6176], ["Hf", 0.2347, 0.1564, 0.8434], ["Hf", 0.0249, 0.8926, 0.8108], ["O", 0.8858, 0.4547, 0.9668], ["Hf", 0.6942, 0.6534, 0.5507], ["N", 0.2849, 0.2959, 0.8819], ["O", 0.5967, 0.0177, 0.6353], ["O", 0.735, 0.4857, 0.546], ["O", 0.0536, 0.8178, 0.5325], ["O", 0.0515, 0.0702, 0.5674], ["Hf", 0.8079, 0.1464, 0.799], ["O", 0.1273, 0.594, 0.4637], ["O", 0.4852, 0.9222, 0.4977], ["O", 0.1467, 0.0585, 0.9673], ["O", 0.6284, 0.1078, 0.4714], ["Hf", 0.4505, 0.9694, 0.6748], ["O", 0.264, 0.4872, 0.9441], ["O", 0.5252, 0.1096, 0.7096], ["O", 0.3443, 0.9033, 0.9769], ["O", 0.9306, 0.307, 0.5668], ["Hf", 0.4781, 0.6866, 0.8437], ["O", 0.4462, 0.8843, 0.8434], ["O", 0.8995, 0.5571, 0.8275], ["Hf", 0.2476, 0.3522, 0.746], ["Hf", 0.9475, 0.3268, 0.6375], ["Al", 0.2284, 0.1809, 0.6614], ["O", 0.2464, 0.465, 0.6911], ["O", 0.873, 0.2416, 0.9433], ["O", 0.0838, 0.1281, 0.8866], ["O", 0.7127, 0.7341, 0.7349], ["Hf", 0.2541, 0.2074, 0.9372], ["Al", 0.9014, 0.8522, 0.5381], ["O", 0.1298, 0.6537, 0.9867], ["Hf", 0.7174, 0.1383, 0.9147], ["O", 0.3203, 0.716, 0.8826], ["Hf", 0.242, 0.473, 0.6129], ["O", 0.8429, 0.1702, 0.8633], ["O", 0.2861, 0.4814, 0.5545], ["O", 0.7224, 0.5241, 0.8892], ["Al", 0.4818, 0.8417, 0.5471], ["O", 0.6563, 0.6645, 0.6236], ["O", 0.2111, 0.2095, 0.7161], ["O", 0.1545, 0.2685, 0.5097], ["O", 0.746, 0.9683, 0.6906], ["O", 0.8561, 0.9375, 0.5912], ["Hf", 0.6856, 0.1475, 0.6736], ["O", 0.839, 0.754, 0.6652], ["O", 0.6296, 0.1316, 0.9792], ["O", 0.4473, 0.4861, 0.4898], ["N", 0.5436, 0.5533, 0.705], ["O", 0.8251, 0.2519, 0.4972], ["O", 0.0566, 0.6862, 0.6854], ["O", 0.9171, 0.986, 0.4972], ["O", 0.0845, 0.107, 0.4634], ["O", 0.1642, 0.6524, 0.6047], ["Al", 0.6028, 0.9351, 0.8386], ["N", 0.4357, 0.3384, 0.7419], ["O", 0.1089, 0.883, 0.6217], ["Hf", 0.1936, 0.7994, 0.5689], ["O", 0.3205, 0.2997, 0.6385], ["O", 0.9724, 0.8324, 0.9694], ["O", 0.3744, 0.1016, 0.7992], ["N", 0.5962, 0.5625, 0.8098], ["O", 0.1321, 0.7476, 0.8279], ["O", 0.0609, 0.4626, 0.622], ["O", 0.8258, 0.0097, 0.9493], ["Al", 0.295, 0.4582, 0.8898], ["O", 0.9054, 0.7766, 0.7783], ["Hf", 0.0192, 0.9575, 0.9265], ["O", 0.3166, 0.0615, 0.8991], ["Hf", 0.1617, 0.858, 0.687], ["O", 0.9986, 0.9439, 0.689], ["O", 0.4111, 0.5371, 0.6312], ["O", 0.6079, 0.3054, 0.8077], ["Hf", 0.3522, 0.8833, 0.9139], ["N", 0.4972, 0.6704, 0.5569], ["O", 0.0815, 0.192, 0.6395], ["Al", 0.8466, 0.3509, 0.7386], ["O", 0.865, 0.7086, 0.5789], ["O", 0.3539, 0.8776, 0.5778], ["O", 0.4439, 0.5115, 0.8742], ["O", 0.6196, 0.2834, 0.9032], ["O", 0.2779, 0.0203, 0.6655], ["O", 0.8501, 0.5112, 0.6477], ["O", 0.1631, 0.2925, 0.8023], ["Hf", 0.8579, 0.8627, 0.721], ["Hf", 0.0367, 0.4309, 0.8132], ["Hf", 0.972, 0.6355, 0.6274], ["Hf", 0.7252, 0.6016, 0.6869], ["O", 0.9427, 0.4665, 0.4931], ["O", 0.9092, 0.3086, 0.7896], ["O", 0.9566, 0.9124, 0.8681], ["O", 0.9036, 0.0127, 0.7772], ["O", 0.5058, 0.7751, 0.9361], ["O", 0.9864, 0.3821, 0.8753], ["O", 0.4834, 0.7886, 0.6583], ["O", 0.1784, 0.9901, 0.8209], ["O", 0.6515, 0.7831, 0.8288], ["O", 0.6313, 0.8525, 0.5699], ["Hf", 0.7151, 0.8679, 0.6249], ["O", 0.1666, 0.8546, 0.9123], ["O", 0.6537, 0.6225, 0.9781], ["O", 0.7425, 0.2206, 0.7367], ["O", 0.6428, 0.0528, 0.799], ["N", 0.1407, 0.5264, 0.7656], ["O", 0.8444, 0.1632, 0.6408], ["O", 0.6328, 0.0105, 0.8858], ["Al", 0.1543, 0.7096, 0.8851], ["Hf", 0.5936, 0.449, 0.7612], ["Al", 0.8457, 0.3901, 0.5276], ["O", 0.0822, 0.2938, 0.9481], ["Hf", 0.4403, 0.7125, 0.7237], ["Al", 0.2169, 0.6276, 0.805], ["N", 0.7674, 0.4963, 0.7435]]}, "definitions": "The barrier for holes is the channel's valence edge less the insulator's, and that for electrons is the insulator's conduction edge less the channel's. By our own rule, the glass's valence edge passes over one filled level for every 20 anions, which in oxides usually puts it 0.2 to 0.7 eV under the highest, and with nitrogen can put it further. Its conduction edge passes over up to as many empty levels that are spread over fewer than ten atoms.", "run_times": ["r²SCAN and HSE06 on the channel's crystal in our DFT code (8 atoms): 40 s on 16 vCPUs (AMD EPYC).", "melt, quench and vibrations of the glass with PET-MAD, 6 runs (110 atoms): 923 to 3,833 s each on 4 vCPUs (AMD EPYC, Intel Xeon).", "r²SCAN relaxation of the glass in our DFT code, 6 runs (110 atoms): 188 to 719 s each on 16 vCPUs (AMD EPYC, Intel Xeon).", "levels of the glass in our DFT code, once with HSE06 and twice with dielectric-dependent PBE0, 6 runs (110 atoms): 466 to 1,047 s each on 16 vCPUs (AMD EPYC, Intel Xeon).", "melt and quench of the insulator on the channel with PET-MAD, 10 runs (225 atoms): 589 to 947 s each on 16 vCPUs (AMD EPYC, Intel Xeon).", "r²SCAN relaxation of the stack in our DFT code, 10 runs (225 atoms): 193 to 536 s each on 16 vCPUs (AMD EPYC, Intel Xeon)."]}